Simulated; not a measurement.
{"formula": "Cd4Se3S", "space_group": "Pmn2_1", "property": "electronic permittivity and Born charges", "method": {"name": "HSE06 perturbation theory, with the ions held, on the structure from r²SCAN+rVV10", "program": "dft", "known_error": "In our tests of HSE06 on 19 crystals without moments, the electronic permittivity was typically 2% from the measured one, and at worst 35% too low."}, "notes": ["Those differ slightly, which adds to the error of any difference between the runs, and can by itself fail a check.", "The indices and the reflectance, at normal incidence, hold well below the gap and above the vibrations, and the polarisability is by Clausius and Mossotti's relation. A single permittivity is a mean over directions, and the single index and the reflectance follow from the mean electronic permittivity. The principal indices are listed lowest first, and the birefringence is their spread.", "Tensors have x along a and y in the plane of a and b, and a Born tensor is that of the atom at its site's listed position, with a row for each direction of the field. An element's sites are numbered in the structure's order.", "The structure's stability wasn't tested in HSE06.", "The remaining notes are on the crystal's structure and ground state.", "The gap in r²SCAN+rVV10 is typically 20 to 30% too narrow, by our tests."], "caution": "Some of these results are doubtful; see the notes after them.", "structure": {"cell": {"a": 8.544, "b": 7.399, "c": 6.966}, "sites": [["Cd", "2a", 0, 0.1551, 0], ["Cd", "2a", 0, 0.83, 0.4846], ["Cd", "4b", 0.2437, 0.6707, 0.0009], ["Se", "2a", 0, 0.1633, 0.6203], ["Se", "4b", 0.2491, 0.3324, 0.1211], ["S", "2a", 0, 0.8316, 0.1202]], "relaxed_in": "r²SCAN+rVV10", "starting_structure": "a calculated one from the Alexandria database"}, "values": {"electronic_permittivity": 5.75, "refractive_index": 2.4, "principal_refractive_indices": [2.392, 2.393, 2.411], "birefringence": 0.018, "reflectance_below_the_gap": 0.169, "electronic_polarisability_Å3_per_formula_unit": 32.2, "electronic_permittivity_tensor": [[5.72, 0, 0], [0, 5.72, 0], [0, 0, 5.81]], "born_charges_e": [{"site": "Cd1", "mean": 2.2, "tensor": [[2.16, 0, 0], [0, 2.15, 0.01], [0, 0.02, 2.28]]}, {"site": "Cd2", "mean": 2.19, "tensor": [[2.17, 0, 0], [0, 2.19, 0], [0, 0, 2.2]]}, {"site": "Cd3", "mean": 2.19, "tensor": [[2.16, 0.02, 0.02], [0.01, 2.15, 0], [0.02, -0.01, 2.27]]}, {"site": "Se1", "mean": -2.13, "tensor": [[-2.11, 0, 0], [0, -2.09, -0.06], [0, 0.01, -2.19]]}, {"site": "Se2", "mean": -2.13, "tensor": [[-2.09, -0.05, 0.04], [0, -2.1, -0.03], [-0.02, 0, -2.2]]}, {"site": "S", "mean": -2.37, "tensor": [[-2.35, 0, 0], [0, -2.35, 0], [0, 0.02, -2.43]]}]}, "measured": ["Measured on CdSe0.75S0.25 (alloy, P63mc): refractive index 2.38 (film, transmission)."], "ground_state": {"method": "r²SCAN+rVV10", "program": "dft", "energy_above_hull_meV_per_atom": 2, "magnetic_order": "none"}, "notes_on_the_results": {"notes": ["The field's k-mesh was a little too coarse. So HSE06's response is corrected by two thirds of the change that r²SCAN shows from that mesh to a converged one, since HSE06's electronic permittivity changed by about that share in our tests. Uncorrected, the mean electronic permittivity is 5.66.", "Where the gap without exact exchange is narrow or closed, as it is here, HSE06's electronic permittivity can be far off."]}, "run_times": {"this_property": ["HSE06 single point (16 atoms, 24 k-points): 61 s on 16 vCPUs (AMD EPYC).", "HSE06 DFPT permittivity and Born charges with their ground state (16 atoms, 24 k-points): 33 min on 32 vCPUs (AMD EPYC).", "r²SCAN DFPT permittivity and Born charges with their ground state (16 atoms, 24 k-points): 3.9 min on 16 vCPUs (AMD EPYC).", "r²SCAN DFPT permittivity and Born charges with their ground state (16 atoms, 54 k-points, 250-point k-mesh for the density and further k-points of its own for the field's response): 12 s on one H100 GPU.", "Together these used 19 vCPU-hours and 12 s of an H100."]}}